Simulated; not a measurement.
{"material": "amorphous Si₀.₉Mg₀.₁O₁.₉ on 4H-SiC", "family": "amorphous insulators on GaN and silicon carbide", "design": {"channel": "4H-SiC", "host": "Si", "guest": "Mg", "share": 0.1, "nitrogen": 0}, "what": "one cell of amorphous Si₀.₉Mg₀.₁O₁.₉", "formula": "Mg4O76Si36", "method": "Quenched from the melt with the learned potential PET-MAD, which also gave the vibrations, and relaxed with its cell in r²SCAN (our DFT code). The gap with vibrations is from one snapshot, so its difference from the gap at rest is noisy. A gap is at Γ. It passes over one filled level for every 20 anions, and up to as many empty ones that are spread over fewer than ten atoms. The optical permittivity is from r²SCAN in VASP.", "check_against_measurements": {"summary": "Barriers for holes were compared with 18 photoemission values from three groups, mostly of simple oxides on GaN. A change of insulator within one group's values was 0.63 eV off, against 1.03 eV for predicting no change, but among the metal oxides alone it was hardly better than predicting no change. Barriers for electrons failed the same check (1.6 eV off, no better than no change), and oxynitrides, the interface's own dipole and the other properties are unchecked.", "properties": {"barrier for holes": {"bar": "missed, with an error in a change of 0.63 eV, where 0.5 was allowed and predicting no change gives 1.03", "least_change_taken_as_resolved": "0.65 eV"}}, "failed": {"barrier for electrons": "an error in a change of 1.63 eV, against a bar of 0.50 and 1.60 for predicting no change"}}, "known_limit": "Against 12 measured cases on GaN and SiC, ten of this method's conduction edges were within about 0.8 eV, as often high as low. MgO's was about 3 eV too low, and that of an oxide of Al and Ti 1.5 eV too high. So a change in the barrier for electrons between insulators was no better than predicting none.", "caveats": ["By our own rule, a cell is partly crystallised if its cations' strongest Bragg peak is over half a perfect crystal's. Glassy ones have 0.15 to 0.4 of it, and some lie between.", "The hybrid's gaps of these glasses can miss those of real films by about 2 eV either way. Silica's is 9.9 eV against a measured 8.9 (Afanas'ev and Stesmans, 2000), and MgO's barriers on GaN are 2.3 eV for holes and 0.1 for electrons, against a measured 1.2 and 2.8 (Supardan and colleagues, 2019)."], "quench_ps": 13.8, "partly_crystallised": false, "density_g_cm3": 2.407, "optical_permittivity_zz": 2.243, "gap_ev": {"r2scan": 5.136, "hse06": 6.252, "dielectric_dependent_pbe0": 9.028, "dielectric_dependent_pbe0_with_vibrations": 8.587}, "cations": {"Mg": {"anions_around": 4.5, "median_bond_angstrom": 2.049}, "Si": {"anions_around": 4.0, "median_bond_angstrom": 1.623}}, "largest_force_left_ev_angstrom": 0.046, "structure_from_learned_potential": {"lattice_angstrom": [[11.731, 0.0, 0.0], [0.0, 11.731, 0.0], [0.0, 0.0, 11.731]], "sites_fractional": [["Si", 0.4992, 0.472, 0.4352], ["O", 0.5437, 0.3484, 0.9679], ["O", 0.8463, 0.7223, 0.208], ["O", 0.5012, 0.4649, 0.5743], ["O", 0.345, 0.6049, 0.6603], ["O", 0.9965, 0.9375, 0.1889], ["Si", 0.7889, 0.7867, 0.319], ["Mg", 0.577, 0.7631, 0.1916], ["O", 0.1841, 0.3829, 0.5904], ["Si", 0.704, 0.0345, 0.304], ["O", 0.2445, 0.6711, 0.0521], ["O", 0.0418, 0.329, 0.3396], ["Si", 0.4262, 0.4089, 0.9285], ["Si", 0.3814, 0.9891, 0.9692], ["O", 0.4167, 0.1712, 0.2491], ["O", 0.7038, 0.2095, 0.043], ["O", 0.3898, 0.5085, 0.0151], ["Si", 0.103, 0.8621, 0.2233], ["O", 0.7441, 0.0458, 0.6804], ["O", 0.5861, 0.0271, 0.2357], ["Si", 0.3113, 0.6052, 0.3479], ["Si", 0.1708, 0.2638, 0.6559], ["O", 0.8361, 0.4052, 0.3989], ["O", 0.0703, 0.7298, 0.246], ["Si", 0.6569, 0.2805, 0.9331], ["Si", 0.2178, 0.8006, 0.0079], ["O", 0.9655, 0.5301, 0.2602], ["O", 0.8005, 0.9325, 0.3129], ["O", 0.0436, 0.2023, 0.642], ["O", 0.0561, 0.1171, 0.4333], ["O", 0.3926, 0.9502, 0.3224], ["O", 0.965, 0.3134, 0.8738], ["O", 0.1225, 0.2018, 0.9878], ["O", 0.0757, 0.1421, 0.2246], ["Si", 0.1049, 0.1019, 0.5654], ["Si", 0.4624, 0.5389, 0.6874], ["O", 0.1675, 0.918, 0.3318], ["O", 0.2445, 0.2331, 0.3655], ["O", 0.2099, 0.2602, 0.7857], ["Si", 0.1125, 0.2109, 0.3347], ["Si", 0.3568, 0.6035, 0.1089], ["O", 0.6519, 0.2682, 0.396], ["Si", 0.2911, 0.8725, 0.3762], ["O", 0.1063, 0.9761, 0.6169], ["O", 0.3164, 0.8685, 0.9424], ["O", 0.0143, 0.495, 0.4813], ["Si", 0.6116, 0.897, 0.9527], ["Mg", 0.0505, 0.0629, 0.0782], ["O", 0.8881, 0.9085, 0.7825], ["O", 0.7951, 0.1296, 0.2407], ["Mg", 0.9483, 0.0442, 0.3007], ["Si", 0.8598, 0.9408, 0.916], ["Si", 0.2422, 0.2155, 0.9117], ["Si", 0.8768, 0.6078, 0.749], ["O", 0.9202, 0.2566, 0.0912], ["Si", 0.6472, 0.7221, 0.7662], ["O", 0.6691, 0.0623, 0.4353], ["O", 0.2221, 0.5457, 0.4338], ["Si", 0.9772, 0.7292, 0.9534], ["Si", 0.9285, 0.7717, 0.5382], ["Si", 0.7952, 0.919, 0.6812], ["O", 0.2993, 0.5462, 0.223], ["Si", 0.2252, 0.6435, 0.7209], ["O", 0.302, 0.0913, 0.9181], ["O", 0.7435, 0.3488, 0.2106], ["O", 0.215, 0.5963, 0.8447], ["O", 0.4378, 0.5885, 0.3989], ["O", 0.7524, 0.3732, 0.8933], ["O", 0.5058, 0.9824, 0.9148], ["O", 0.2792, 0.8769, 0.5135], ["O", 0.4246, 0.3674, 0.3802], ["O", 0.8742, 0.739, 0.4169], ["O", 0.0983, 0.7949, 0.9397], ["O", 0.9927, 0.6387, 0.0604], ["O", 0.3959, 0.0078, 0.1055], ["O", 0.6183, 0.2061, 0.6088], ["Si", 0.9649, 0.4407, 0.3661], ["O", 0.445, 0.4544, 0.7979], ["O", 0.7545, 0.6418, 0.8003], ["Si", 0.7051, 0.173, 0.7104], ["Si", 0.8556, 0.3547, 0.8015], ["O", 0.3286, 0.3132, 0.9518], ["O", 0.9379, 0.0359, 0.9674], ["O", 0.9694, 0.6444, 0.8454], ["O", 0.8704, 0.8947, 0.5672], ["O", 0.8846, 0.4711, 0.7334], ["O", 0.6937, 0.8242, 0.6837], ["O", 0.6239, 0.478, 0.3729], ["O", 0.1929, 0.8795, 0.1189], ["O", 0.0824, 0.4149, 0.0391], ["O", 0.8756, 0.8147, 0.9776], ["O", 0.8973, 0.6757, 0.6315], ["O", 0.4534, 0.6875, 0.1383], ["O", 0.7244, 0.9673, 0.9129], ["Si", 0.1662, 0.8529, 0.5917], ["Si", 0.7139, 0.378, 0.3435], ["O", 0.2995, 0.742, 0.3358], ["O", 0.4594, 0.1661, 0.4608], ["O", 0.2317, 0.1608, 0.5812], ["O", 0.6583, 0.764, 0.3288], ["Si", 0.0195, 0.3044, 0.0008], ["O", 0.6196, 0.8675, 0.0821], ["Si", 0.5966, 0.1739, 0.4787], ["Si", 0.3834, 0.2367, 0.3668], ["Si", 0.1399, 0.5031, 0.5355], ["Mg", 0.1388, 0.5494, 0.9769], ["O", 0.8134, 0.2588, 0.7118], ["O", 0.6367, 0.1918, 0.8291], ["O", 0.5934, 0.7808, 0.8768], ["O", 0.5574, 0.6366, 0.7072], ["Si", 0.7926, 0.2378, 0.1434], ["O", 0.0653, 0.7854, 0.5239], ["O", 0.127, 0.5895, 0.6389], ["Si", 0.4473, 0.0379, 0.2279], ["Si", 0.9652, 0.6529, 0.1982], ["O", 0.207, 0.7824, 0.7021]]}, "structure_after_r2scan": {"lattice_angstrom": [[11.592, -0.064, 0.294], [-0.064, 11.786, 0.313], [0.294, 0.313, 11.753]], "sites_fractional": [["Si", 0.5006, 0.4705, 0.4351], ["O", 0.5348, 0.3498, 0.9739], ["O", 0.8497, 0.7186, 0.2187], ["O", 0.5053, 0.4713, 0.5741], ["O", 0.3452, 0.606, 0.6541], ["O", 0.9979, 0.9441, 0.195], ["Si", 0.7839, 0.7845, 0.3232], ["Mg", 0.5671, 0.7426, 0.1971], ["O", 0.1823, 0.3839, 0.5798], ["Si", 0.7005, 0.0309, 0.3032], ["O", 0.2737, 0.6781, 0.0513], ["O", 0.0532, 0.3322, 0.3494], ["Si", 0.4189, 0.4063, 0.9273], ["Si", 0.3863, 0.0022, 0.9624], ["O", 0.4411, 0.1827, 0.2475], ["O", 0.6922, 0.2125, 0.0539], ["O", 0.3578, 0.4912, 0.0173], ["Si", 0.1042, 0.8654, 0.2219], ["O", 0.7569, 0.0553, 0.6974], ["O", 0.5952, 0.028, 0.2216], ["Si", 0.3142, 0.6123, 0.3457], ["Si", 0.1675, 0.2627, 0.6464], ["O", 0.8379, 0.3921, 0.4035], ["O", 0.0712, 0.7329, 0.2527], ["Si", 0.6498, 0.2814, 0.9398], ["Si", 0.2301, 0.8026, 0.0065], ["O", 0.9716, 0.5291, 0.2687], ["O", 0.7954, 0.9291, 0.3131], ["O", 0.0408, 0.1959, 0.6407], ["O", 0.0587, 0.1139, 0.4344], ["O", 0.395, 0.9621, 0.3097], ["O", 0.9602, 0.3114, 0.8585], ["O", 0.1148, 0.2011, 0.9759], ["O", 0.0686, 0.1518, 0.2252], ["Si", 0.1063, 0.0999, 0.5646], ["Si", 0.4649, 0.5461, 0.6838], ["O", 0.1711, 0.9174, 0.3252], ["O", 0.2509, 0.2257, 0.3506], ["O", 0.2088, 0.262, 0.7728], ["Si", 0.115, 0.2118, 0.3317], ["Si", 0.3699, 0.5905, 0.1086], ["O", 0.6527, 0.2614, 0.4027], ["Si", 0.2966, 0.8757, 0.3647], ["O", 0.1132, 0.9732, 0.6171], ["O", 0.3292, 0.8786, 0.9415], ["O", 0.0079, 0.4933, 0.4888], ["Si", 0.5941, 0.8901, 0.9567], ["Mg", 0.0302, 0.0767, 0.0801], ["O", 0.8866, 0.9027, 0.7902], ["O", 0.7961, 0.1296, 0.2438], ["Mg", 0.9492, 0.0435, 0.3117], ["Si", 0.8612, 0.9303, 0.9253], ["Si", 0.2374, 0.2129, 0.8978], ["Si", 0.8736, 0.6173, 0.7601], ["O", 0.9156, 0.2469, 0.0787], ["Si", 0.6416, 0.7274, 0.7706], ["O", 0.6564, 0.0519, 0.434], ["O", 0.216, 0.5672, 0.4379], ["Si", 0.9915, 0.7228, 0.9577], ["Si", 0.9252, 0.7833, 0.5407], ["Si", 0.7996, 0.9267, 0.6891], ["O", 0.2955, 0.5511, 0.2273], ["Si", 0.2227, 0.6394, 0.7193], ["O", 0.2997, 0.0921, 0.9022], ["O", 0.7508, 0.3483, 0.2121], ["O", 0.218, 0.5949, 0.8461], ["O", 0.4397, 0.5857, 0.3924], ["O", 0.7486, 0.3741, 0.8961], ["O", 0.5132, 0.9932, 0.9039], ["O", 0.2831, 0.8723, 0.502], ["O", 0.4249, 0.3651, 0.3895], ["O", 0.8632, 0.748, 0.4287], ["O", 0.1155, 0.7875, 0.9361], ["O", 0.0079, 0.6361, 0.0702], ["O", 0.3976, 0.0401, 0.0933], ["O", 0.6101, 0.1876, 0.6144], ["Si", 0.9684, 0.4368, 0.3753], ["O", 0.4475, 0.462, 0.7997], ["O", 0.7476, 0.6492, 0.812], ["Si", 0.7007, 0.1775, 0.7151], ["Si", 0.849, 0.3612, 0.7959], ["O", 0.3228, 0.3068, 0.9392], ["O", 0.9328, 0.032, 0.9668], ["O", 0.9671, 0.6464, 0.8523], ["O", 0.8759, 0.9089, 0.5705], ["O", 0.8792, 0.4839, 0.7355], ["O", 0.693, 0.8356, 0.6902], ["O", 0.6285, 0.473, 0.37], ["O", 0.1955, 0.877, 0.1141], ["O", 0.0732, 0.413, 0.0223], ["O", 0.8915, 0.8082, 0.9901], ["O", 0.8963, 0.6902, 0.6419], ["O", 0.4959, 0.6231, 0.1297], ["O", 0.7229, 0.9437, 0.9383], ["Si", 0.167, 0.8512, 0.585], ["Si", 0.7177, 0.3719, 0.3454], ["O", 0.3198, 0.7497, 0.32], ["O", 0.4531, 0.1592, 0.4643], ["O", 0.2323, 0.1645, 0.5723], ["O", 0.6514, 0.7588, 0.3274], ["Si", 0.0137, 0.3042, 0.9836], ["O", 0.5567, 0.8593, 0.0849], ["Si", 0.5904, 0.1627, 0.4839], ["Si", 0.3895, 0.235, 0.3651], ["Si", 0.1335, 0.5075, 0.5387], ["Mg", 0.1722, 0.537, 0.991], ["O", 0.8005, 0.2764, 0.7039], ["O", 0.633, 0.1961, 0.8374], ["O", 0.5773, 0.7792, 0.8796], ["O", 0.5588, 0.6451, 0.7031], ["Si", 0.7885, 0.2371, 0.144], ["O", 0.0642, 0.7923, 0.5177], ["O", 0.1221, 0.5821, 0.6473], ["Si", 0.4567, 0.0507, 0.2135], ["Si", 0.9712, 0.6531, 0.2052], ["O", 0.2025, 0.7765, 0.6952]]}, "run_times": ["r²SCAN and HSE06 on the channel's crystal in our DFT code (8 atoms): 8 s on 16 vCPUs (Intel Xeon).", "melt, quench and vibrations of the glass with PET-MAD, 6 runs (116 atoms): 1,085 to 1,237 s each on 4 vCPUs (Intel Xeon).", "r²SCAN relaxation of the glass in our DFT code, 6 runs (116 atoms): 180 to 485 s each on 16 vCPUs (AMD EPYC, Intel Xeon).", "levels of the glass in our DFT code, once with HSE06 and twice with dielectric-dependent PBE0, 6 runs (116 atoms): 208 to 313 s each on 16 vCPUs (AMD EPYC).", "melt and quench of the insulator on the channel with PET-MAD, 10 runs (290 atoms): 781 to 7,022 s each on 16 vCPUs (AMD EPYC, Intel Xeon).", "r²SCAN relaxation of the stack in our DFT code, 10 runs (386 atoms): 155 to 644 s each on 16 vCPUs (AMD EPYC, Intel Xeon)."]}